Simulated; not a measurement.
{"formula": "GdAl2", "space_group": "Fd-3m", "property": "the elastic constants, and the bulk, shear and Young's moduli", "method": {"name": "small strains, starting from the crystal as relaxed in optB86b-vdW", "program": "VASP 6.6.1", "run_in": "optB86b-vdW", "as_run": ["VASP strained the relaxed crystal, in optB86b-vdW."], "in_general": "The cell is strained slightly along each independent direction, its atoms are relaxed, and the elastic constants are read from the stresses, in the ground state's own method and magnetic order. The moduli are Hill's means for a dense polycrystal at 0 K. They say how a perfect crystal gives at first, and nothing of when it yields or breaks. Our DFT code, VASP or ABINIT gives the forces and stresses, and our own scripts fit the constants to them. Outside our DFT code they also relax the atoms, and they correct VASP's stress for its cutoff."}, "notes": ["VASP strained the relaxed crystal, in optB86b-vdW."], "structure": {"origin_choice": 2, "cell": {"a": 7.876}, "sites": [["Gd", "8a", 0.125, 0.125, 0.125], ["Al", "16d", 0.5, 0.5, 0.5]], "relaxed_in": "optB86b-vdW", "starting_structure": "a calculated one from the Materials Project"}, "values": {"bulk_modulus_in_GPa": 78, "shear_modulus_in_GPa": 62, "Young's_modulus_in_GPa": 146}, "notes_on_the_results": {"notes": ["Elastic constants in GPa (atoms relaxed under strains of about 2%): C₁₁ = 166, C₁₂ = 33.8, C₄₄ = 58.8.", "A polycrystal, by Hill's mean: bulk modulus 78.0 GPa, shear modulus 61.7 GPa, Young's modulus 146 GPa, Poisson's ratio 0.19."]}, "run_times": {"this_calculation": ["The learned potential PET-OMat, finite-difference Hessian to precondition DFT's relaxation, 3 runs (6 atoms): 1 to 8 s each on 4 vCPUs (Intel Xeon), summing to 16 s.", "VASP, optB86b-vdW relaxation in a fixed cell for the elastic constants, 3 runs (6 atoms, 12×12×12 k-mesh, spin-polarised): from 3.0 min (1 step) to 10 min (2 steps) on 16 vCPUs (AMD EPYC), summing to 23 min.", "Together these used 6.2 vCPU-hours."]}}